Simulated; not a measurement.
{"formula": "Sc6As3TeSe2", "space_group": "C2/m", "property": "relaxed structure and formation energy", "method": {"name": "r²SCAN", "program": "dft", "known_error": "On compounds other than oxides and halides in our tests, it missed measured formation enthalpies by 0.06 eV per atom and volumes by 1.6% on average. Its competing phases and elements may have used any of our builds. Put on one zero, their energies agreed within 0.13 meV per atom in nine of ten, but about one magnetic run in fifty ended in another state."}, "notes": ["A learned potential took the relaxation's first steps, and DFT finished it. No distortion of lower symmetry was looked for, except any that an order of spins or orbitals brings, so the crystal may be unstable against one.", "The values with spin–orbit coupling rest on a further run, with no atom moved. All the others leave it out.", "The hull is built from a list of measured and predicted phases of these elements, in the same method. Most of those were relaxed by a learned potential and then loosely by DFT, which in a few left the potential's cell as it was.", "In our tests the cohesive energies of 22 transition metals missed by 0.4 eV per atom on average, and a compound carries its elements' errors in proportion.", "The states at the Fermi level are averaged over about 0.1 eV.", "A label such as Sc1 counts that element's sites, in the structure's order.", "Our list of phases has no other structure of this formula, so none was compared."], "values": {"formation_energy_eV_per_atom": -1.664, "energy_above_hull_meV_per_atom": 30, "cohesive_energy_eV_per_atom": 5.01, "band_gap_eV": 0.0, "states_at_fermi_level_per_eV_per_atom": 0.43, "unenhanced_sommerfeld_coefficient_mJ_per_K2_per_mol_of_atoms": 1.02, "density_g_per_cm3": 5.06, "volume_Å3_per_atom": 21.34, "magnetic_order": "none", "formation_energy_with_spin_orbit_eV_per_atom": -1.662, "band_gap_with_spin_orbit_eV": 0.0, "states_at_fermi_level_with_spin_orbit_per_eV_per_atom": 0.43, "dimensions_of_bonding": 3, "is_polar": false, "nearest_neighbours_Å": {"Sc–As": 2.64, "Sc–Se": 2.8, "Sc–Te": 2.91}, "neighbours": {"Sc1": "3 As (2 at 2.72 and 1 at 2.73 Å) and 3 Se (1 at 2.80 and 2 at 2.83 Å) [ScAs₃Se₃ octahedron]", "Sc2": "3 As (1 at 2.65 and 2 at 2.72 Å), 2 Se at 2.84 Å, 1 Te at 2.93 Å and 2 Sc at 3.64 Å [ScAs₃Se₂Te octahedron, angles 86 to 95°]", "Sc3": "3 As (2 at 2.64 and 1 at 2.71 Å), 1 Se at 2.84 Å, 2 Te at 2.91 Å and 1 Sc at 3.56 Å [ScAs₃SeTe₂ octahedron, angles 84 to 95°]", "As1": "6 Sc (4 at 2.64 and 2 at 2.73 Å)", "As2": "6 Sc (1 at 2.65, 1 at 2.71 and 4 at 2.72 Å)", "Te": "6 Sc (4 at 2.91 and 2 at 2.93 Å)", "Se": "6 Sc (1 at 2.80, 2 at 2.83 and 3 at 2.84 Å)"}, "lowest_mixture_of_other_formulas": [{"formula": "Sc2AsSe", "space_group": "P6_3/mmc", "share_of_atoms": 0.667, "formation_energy_eV_per_atom": -1.767, "structure_is_from": "Alexandria"}, {"formula": "Sc2AsTe", "space_group": "P6_3/mmc", "share_of_atoms": 0.333, "formation_energy_eV_per_atom": -1.547, "structure_is_by_analogy": true}], "energy_above_that_mixture_meV_per_atom": 30}, "structure": {"cell": {"a": 17.138, "b": 3.906, "c": 7.884, "beta": 103.92}, "sites": [["Sc", "4i", 0.1641, 0, 0.092], ["Sc", "4i", 0.1759, 0, 0.5776], ["Sc", "4i", 0.4976, 0, 0.7731], ["As", "2a", 0, 0, 0], ["As", "4i", 0.3352, 0, 0.668], ["Te", "2c", 0, 0, 0.5], ["Se", "4i", 0.3321, 0, 0.1657]], "relaxed_in": "r²SCAN", "before_relaxation": {"source": "a calculated one from the Alexandria database", "space_group": "C2/m", "cell": {"a": 17.189, "b": 3.915, "c": 7.899, "beta": 103.97}, "sites": [["Sc", "4i", 0.1644, 0, 0.0912], ["Sc", "4i", 0.1763, 0, 0.5783], ["Sc", "4i", 0.4981, 0, 0.7726], ["As", "2a", 0, 0, 0], ["As", "4i", 0.3357, 0, 0.6683], ["Te", "2c", 0, 0, 0.5], ["Se", "4i", 0.3323, 0, 0.1663]]}}, "notes_on_the_results": {"notes": ["Through its 3 As and 3 Se, Sc1 shares edges with 12 Sc, and corners with 6 Sc (Sc–As/Se–Sc 176 to 180°). Through its 3 As, 1 Te and 2 Se, Sc2 shares edges with 12 Sc, and corners with 6 Sc (Sc–As/Se/Te–Sc 176 to 180°). Through its 3 As, 2 Te and 1 Se, Sc3 shares edges with 12 Sc, and corners with 6 Sc (Sc–As/Se/Te–Sc 178 to 180°).", "The formation energy is relative to hcp Sc (ferromagnetic in r²SCAN, unlike the real metal; the moments lower that metal by about 40 meV per Sc atom), black As (not its usual form), trigonal Te and trigonal Se.", "No lower state came from starting with parallel spins."]}, "run_times": {"relaxation_and_ground_state": ["The learned potential PET-MAD, first guess at the structure, which DFT may not use (12 atoms): 15 s on 4 vCPUs (Intel Xeon).", "r²SCAN single point, 2 runs (12 atoms): 14 s (135 k-points, light settings) and 18 s (36 k-points, spin-polarised) on 4 vCPUs (AMD EPYC).", "r²SCAN single point, 3 runs (12 atoms): from 10 s (135 k-points, spin-polarised, light settings) to 17 s (405 k-points) on 16 vCPUs (AMD EPYC), summing to 37 s.", "r²SCAN relaxation (12 atoms, 160 k-points, 4 steps): 13 s on 16 vCPUs (AMD EPYC).", "r²SCAN single point with band energies (12 atoms, 200 k-points, bands at 282 k-points): 16 s on 16 vCPUs (AMD EPYC).", "r²SCAN single point with density of states (12 atoms, 80 k-points, 640-point k-mesh for the density of states): 14 s on 16 vCPUs (AMD EPYC).", "r²SCAN+SOC single point with density of states (12 atoms, 80 k-points, 640-point k-mesh for the density of states): 58 s on 16 vCPUs (AMD EPYC).", "Together these used 40 vCPU-minutes."]}}